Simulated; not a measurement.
{"formula": "SrGa2Te2Se2", "space_group": "Cccm", "property": "phonon spectrum", "method": {"name": "harmonic phonons by finite displacements in r²SCAN+rVV10", "program": "The DFT code for the forces and phonopy 4.13 for the interpolation, with our own scripts for the force constants and sums", "known_error": "In our tests of r²SCAN on insulators without moments, the highest optical frequency at Γ, without any longitudinal shift, was typically 1.3% from the measured one (91 crystals) and the entropy at 298 K 1.2% (62), with nine in ten within about 6 and 4%, but one soft polar mode was 30% too low."}, "notes": ["The force constants are from frozen waves at 6 distinct wavevectors, on a superlattice that is at least 13 Å across.", "The LO–TO splitting is from Born charges and ε∞ found by perturbation theory with r²SCAN.", "The sums over the modes are given whether or not the crystal survives to each temperature, and leave out anharmonicity and thermal expansion.", "An instability between the calculated wavevectors could be missed, as could a weak one to a uniform strain.", "The Debye temperature is that of a Debye spectrum with the same mean frequency, and can lie far from the usual one, which rests on the sound waves.", "The dispersion's lines are in the reciprocal axes of the conventional cell, and run from Γ up to the wave that doubles the primitive cell. A point with * is interpolated, which is least sure for the lowest branches, and can make a real mode imaginary. At ζ = 0 the longitudinal modes have their shift for that direction.", "Wavevectors q are in the reciprocal axes of the conventional cell. After ≡ comes the shortest equivalent one.", "The values leave out spin–orbit coupling.", "The remaining notes are on the crystal's structure and ground state.", "The gap in r²SCAN+rVV10 is typically 20 to 30% too narrow, by our tests."], "values": {"has_imaginary_modes": false, "highest_frequency_cm-1": 269, "optical_frequencies_at_gamma_cm-1": [36, 39, 43, 50, 60, 63, 65, 74, 75, 81, 81, 87, 94, 97, 98, 110, 110, 115, 120, 124, 125, 127, 141, 144, 157, 175, 176, 178, 182, 200, 200, 202, 203, 207, 226, 245, 246, 267, 268], "frequencies_at_zone_boundary_cm-1": {"q = (0, 0, 1/2)": [20, 20, 30, 30, 43, 43, 44, 44, 69, 69, 75, 75, 82, 82, 88, 88, 96, 96, 113, 113, 123, 123, 127, 127, 132, 132, 152, 152, 176, 176, 179, 179, 200, 200, 202, 202, 228, 228, 246, 246, 267, 267], "q = (1/2, 1/2, 0)": [28, 44, 44, 52, 57, 57, 62, 64, 64, 72, 76, 81, 82, 88, 89, 90, 94, 97, 98, 98, 104, 111, 114, 124, 136, 140, 156, 156, 170, 171, 180, 180, 197, 201, 214, 214, 226, 234, 252, 256, 256, 266], "q = (1/2, 1/2, 1/2)": [28, 44, 49, 50, 57, 58, 61, 64, 68, 73, 76, 79, 82, 87, 87, 88, 94, 95, 97, 100, 106, 112, 115, 125, 137, 139, 155, 156, 170, 171, 181, 181, 196, 201, 214, 215, 226, 234, 252, 255, 257, 265], "q = (1, 0, 0) ≡ (0, 1, 0)": [33, 36, 52, 54, 57, 58, 59, 60, 61, 74, 76, 80, 80, 88, 89, 89, 99, 100, 106, 111, 115, 116, 120, 125, 127, 140, 148, 150, 176, 176, 177, 181, 197, 198, 206, 206, 208, 227, 262, 262, 268, 269], "q = (1, 0, 1/2) ≡ (0, 1, 1/2)": [44, 44, 50, 50, 50, 50, 61, 61, 76, 76, 76, 76, 80, 80, 90, 90, 99, 99, 108, 108, 114, 114, 123, 123, 133, 133, 149, 149, 176, 176, 178, 178, 197, 197, 206, 206, 222, 222, 262, 262, 268, 268]}, "dispersion_cm-1": {"(ζ, 0, 0)": {"ζ = 0": [0, 0, 0, 37, 39, 43, 50, 60, 63, 67, 75, 75, 81, 81, 87, 94, 97, 98, 110, 110, 116, 120, 124, 125, 127, 141, 144, 157, 175, 175, 178, 182, 200, 200, 203, 207, 226, 230, 245, 260, 267, 268], "ζ = 1/2*": [42, 47, 48, 49, 52, 54, 60, 65, 67, 69, 77, 79, 81, 84, 85, 90, 93, 95, 101, 102, 104, 115, 117, 119, 137, 140, 156, 156, 170, 172, 179, 182, 199, 199, 214, 214, 230, 230, 253, 254, 260, 265], "ζ = 1": [33, 36, 52, 54, 57, 58, 59, 60, 61, 74, 76, 80, 80, 88, 89, 89, 99, 100, 106, 111, 115, 116, 120, 125, 127, 140, 148, 150, 176, 176, 177, 181, 197, 198, 206, 206, 208, 227, 262, 262, 268, 269]}, "(0, ζ, 0)": {"ζ = 0": [0, 0, 0, 36, 39, 43, 51, 60, 63, 65, 75, 75, 81, 83, 87, 94, 97, 98, 110, 110, 115, 120, 124, 125, 133, 141, 144, 167, 175, 175, 178, 182, 200, 200, 202, 204, 207, 226, 246, 262, 267, 268], "ζ = 1/2*": [20, 26, 43, 48, 49, 51, 54, 63, 64, 68, 68, 79, 83, 83, 89, 91, 97, 100, 107, 107, 108, 120, 124, 126, 136, 136, 146, 160, 175, 176, 178, 181, 198, 199, 204, 206, 208, 227, 254, 262, 268, 268], "ζ = 1": [33, 36, 52, 54, 57, 58, 59, 60, 61, 74, 76, 80, 80, 88, 89, 89, 99, 100, 106, 111, 115, 116, 120, 125, 127, 140, 148, 150, 176, 176, 177, 181, 197, 198, 206, 206, 208, 227, 262, 262, 268, 269]}, "(0, 0, ζ)": {"ζ = 0": [0, 0, 0, 36, 39, 43, 50, 60, 63, 65, 75, 80, 81, 81, 87, 94, 97, 98, 110, 110, 115, 124, 125, 127, 133, 141, 144, 157, 175, 175, 178, 182, 200, 200, 202, 203, 226, 229, 245, 246, 267, 268], "ζ = 1/4*": [10, 15, 23, 31, 39, 44, 44, 58, 65, 67, 74, 79, 81, 82, 87, 93, 95, 97, 111, 114, 116, 124, 125, 129, 131, 137, 148, 155, 176, 177, 177, 181, 200, 200, 202, 203, 227, 229, 245, 246, 267, 267], "ζ = 1/2": [20, 20, 30, 30, 43, 43, 44, 44, 69, 69, 75, 75, 82, 82, 88, 88, 96, 96, 113, 113, 123, 123, 127, 127, 132, 132, 152, 152, 176, 176, 179, 179, 200, 200, 202, 202, 228, 228, 246, 246, 267, 267]}}, "density_of_states": {"bin_width_cm-1": 20, "percent_of_modes": [0, 4, 12, 13, 13, 11, 7, 5, 7, 6, 7, 4, 5, 5]}, "mean_frequency_cm-1": 130, "mean_frequency_by_element_cm-1": {"Sr": 93, "Ga": 169, "Te": 106, "Se": 135}, "debye_temperature_of_the_mean_frequency_K": 250, "widest_gap_cm-1": 14, "branch_groups": [{"branches": 32, "range_cm-1": [0, 182], "kinetic_energy_percent": {"Te": 35, "Se": 28, "Sr": 19, "Ga": 18}}, {"branches": 6, "range_cm-1": [196, 234], "kinetic_energy_percent": {"Ga": 61, "Se": 27, "Te": 12}}, {"branches": 4, "range_cm-1": [245, 269], "kinetic_energy_percent": {"Ga": 64, "Se": 33}}], "zero_point_energy_meV_per_atom": 24.3, "vibrational_free_energy_meV_per_atom": {"50 K": 23, "100 K": 17, "200 K": -9, "298 K": -46, "600 K": -204, "1000 K": -472}, "vibrational_entropy_J_per_K_mol_atoms": {"50 K": 6.8, "100 K": 17.0, "200 K": 31.5, "298 K": 40.9, "600 K": 57.9, "1000 K": 70.6}, "isochoric_heat_capacity_J_per_K_mol_atoms": {"50 K": 10.9, "100 K": 18.4, "200 K": 22.8, "298 K": 23.9, "600 K": 24.7, "1000 K": 24.9}, "isochoric_specific_heat_at_298_K_J_per_g_K": 0.262, "mean_on_site_force_constant_N_per_m": {"Sr": 51, "Ga": 141, "Te": 106, "Se": 105}, "rms_displacement_along_one_axis_at_298_K_Å": {"Sr": 0.13, "Ga": 0.112, "Te": 0.113, "Se": 0.113}, "rms_displacement_along_one_axis_at_0_K_Å": {"Sr": 0.05, "Ga": 0.045, "Te": 0.041, "Se": 0.046}, "rms_displacement_by_axis_at_298_K_Å": {"Sr": {"a": 0.146, "b": 0.108, "c": 0.134}, "Ga": {"a": 0.092, "b": 0.123, "c": 0.119}, "Te": {"a": 0.106, "b": 0.13, "c": 0.102}, "Se": {"a": 0.11, "b": 0.107, "c": 0.122}}}, "structure": {"cell": {"a": 6.536, "b": 11.247, "c": 11.407}, "sites": [["Sr", "4a", 0, 0, 0.25], ["Ga", "8l", 0.0121, 0.2629, 0], ["Te", "8k", 0.25, 0.25, 0.3258], ["Se", "8l", 0.228, 0.0843, 0]], "relaxed_in": "r²SCAN+rVV10", "starting_structure": "a calculated one, made by putting other elements into a structure from the Materials Project or the Crystallography Open Database and relaxing it with the learned potential PET-OMat"}, "ground_state": {"method": "r²SCAN+rVV10", "program": "dft", "energy_above_hull_meV_per_atom": 21, "magnetic_order": "none"}, "notes_on_the_results": {"notes": ["The optical frequencies at Γ are without the shift of the longitudinal modes, which takes none above the highest.", "The zone's boundary is listed only where a wave doubles the cell. The softest mode there has 42% of its kinetic energy on Te, 23% on Se, 19% on Ga and 16% on Sr, and moves the atoms mostly along b."]}, "run_times": {"this_property": ["r²SCAN+rVV10 single point (14 atoms, 64 k-points): 21 s on 4 vCPUs (AMD EPYC).", "r²SCAN+rVV10 single point, 58 runs: from 12 s (14 atoms, 64 k-points) to 42 s (28 atoms, 32 k-points) on 16 vCPUs (AMD EPYC), summing to 24 min.", "r²SCAN DFPT permittivity and Born charges with their ground state (14 atoms, 75 k-points, further k-points of its own for the field's response): 61 s on 16 vCPUs (AMD EPYC).", "phonopy, phonon spectrum and thermal properties from given force constants (14 atoms): 2 s on 4 vCPUs (AMD EPYC).", "phonopy, phonon density of states from given force constants (14 atoms): 2 s on 4 vCPUs (AMD EPYC).", "phonopy, phonon dispersion from given force constants (14 atoms): 2 s on 4 vCPUs (AMD EPYC).", "Together these used 6.7 vCPU-hours."]}}